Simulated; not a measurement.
{"fragment": "SiFCH3", "formula": "SiCH3F", "face": "Ru(0001)", "about": "Part of a network of reactions for the thermal atomic layer deposition of Ru on itself. The slab was cut from the crystal at rev-vdW-DF2's lattice (a = 2.711, c = 4.276 Å), and is 6.4 Å thick, with its lowest 50% of atoms held. In rev-vdW-DF2's tests of this slab with Cl, CO and an adatom, a finer k-mesh than the energies' moved an energy of adsorption by up to 0.01 eV (0.5%), a wider cell (where the site was the same) by 0.01 eV (0.6%), and more held layers by 0.07 eV (3.3%), where the percentages are of those energies' mean size.", "method": "Plane-wave PAW DFT. rev-vdW-DF2 made the structures and vibrations, from starts that learned potentials proposed, and r²SCAN+rVV10, optB88-vdW and RPBE are single points on those structures. optB88-vdW is close kin to rev-vdW-DF2, so their agreement shows little, and RPBE has no dispersion, so it binds large fragments too weakly. A star marks what is adsorbed. Each fragment is alone in its cell on a clean face, where a film that grows is crowded and rough. Energies are electronic, with no zero-point energy unless they say so. The slab is Ru64, with its lowest 32 atoms held, in a cell of 1.02 nm² by 25 Å, with a dipole correction. Its k-mesh is 2×2 shifted for structures and 3×3 shifted for energies, which are extrapolated from a Gaussian smearing of 0.2 eV. Each energy had a search for lower electronic states. rev-vdW-DF2's also tested for a magnet, and the other methods have spin only where it found one. Free molecules and solids were relaxed in rev-vdW-DF2 too, in cells and meshes of their own, and each method has one cutoff for them and the slab. Atoms count as bonded within 1.22 times the sum of their covalent radii plus 0.1 Å, and hollows of different stacking aren't told apart. Wavenumbers are with the slab held still, so by the reduced mass the stretch of a bond to one of its atoms is too low, by up to about half where that atom is much the lighter.", "search": "The learned potential PET-MAD relaxed 112 starts, which were made by docking it at random sites. It then tried 64 changes to the lowest. Another learned potential relaxed 144 more starts. DFT relaxed 5 of the proposed structures.", "known_errors": ["Against 9 binding energies of H, O and small molecules on Ru, Rh and Ir, derived from measurements, the mean absolute error was 0.33 eV (29% of the mean size) in rev-vdW-DF2, 0.49 (43%) in r²SCAN+rVV10, 0.33 (29%) in optB88-vdW and 0.29 (25%) in RPBE. In rev-vdW-DF2, all of them were too strong. RPBE's error is mostly that of NH₃ and two alkanes, which it binds too weakly or not at all. In rev-vdW-DF2, 7 differences between them of over 0.2 eV (0.61 on average) were 25% off, and 100% had the right sign. So rev-vdW-DF2 missed our pass mark (0.2 eV and 25%, with differences under 50% off and 85% right in sign). Trends between faces are barely tested. No measured case had a halogen, a precursor or a large ligand, or was on Mo or a compound.", "A random 75 early fragments were searched again, about three times as hard and from another seed. In rev-vdW-DF2 that found a state over 0.1 eV lower (3% of a mean formation energy) in 6 of them, by at most 0.8 eV. The larger ones among them had had about 50 to 65 starts on PET-MAD, where later ones have 112."], "formation_energy_eV": {"reaction": "CH4(g) + SiH4(g) + HF(g) → SiFCH3* + 3 H2(g)", "rev-vdW-DF2": -2.44, "r²SCAN+rVV10": -2.67, "optB88-vdW": -2.44, "RPBE": -1.62, "range": "1.05 eV, 46% of their mean size (0.23 eV without RPBE)", "signs": "agree"}, "in_rev-vdW-DF2": {"bonded": "Si to 3 Ru", "bonds_to_the_slab_Å": {"Si5–Ru(s)": [2.4, 2.4, 2.88]}, "own_bonds_Å": {"C1–H2": 1.1, "C1–H3": 1.1, "C1–H4": 1.1, "C1–Si5": 1.87, "Si5–F6": 1.67}, "bader_charge_e": 0.27, "bader_charges_e": {"C1": -0.72, "H2": 0.03, "H3": 0.02, "H4": 0.03, "Si5": 1.76, "F6": -0.86}, "work_function_eV": {"clean": 5.3, "with_it": 5.08}, "d_band_centre_of_the_bonded_atoms_when_clean_eV": -1.46, "largest_move_of_a_slab_atom_Å": 0.06, "wavenumbers_cm-1": "29 79 107 128 135 184 201 317 675 704 706 776 1216 1386 1388 2933 3014 3030", "structure_Å": "C1 0.00 0.00 3.53; H2 0.89 0.23 4.13; H3 0.00 -1.07 3.28; H4 -0.89 0.23 4.13; Si5 0.00 1.04 1.97; F6 -0.01 2.59 2.59; Ru(s) -1.40 0.77 0.04; Ru(s) -0.01 3.16 0.02; Ru(s) 1.39 0.77 0.04"}, "run_times": ["a search for a fragment's poses with the learned potential PET-MAD (70 atoms): 411 s on 16 vCPUs (AMD EPYC).", "relaxations with a learned potential, and not DFT (70 atoms): 13 s on one shared H100.", "rev-vdW-DF2 relaxation of a slab, 6 runs (64 to 70 atoms): 29 to 232 s each on 16 vCPUs (AMD EPYC, Intel Xeon).", "rev-vdW-DF2 single point on a slab, with a search for lower electronic states, 3 runs (64 to 70 atoms): 18 to 319 s each on 16 vCPUs (AMD EPYC).", "r²SCAN+rVV10 single point on a slab, with a search for lower electronic states, 2 runs (64 to 70 atoms): 115 to 173 s each on 16 vCPUs (AMD EPYC).", "optB88-vdW single point on a slab, with a search for lower electronic states, 2 runs (64 to 70 atoms): 35 to 95 s each on 16 vCPUs (AMD EPYC, Intel Xeon).", "RPBE single point on a slab, with a search for lower electronic states, 2 runs (64 to 70 atoms): 31 to 44 s each on 16 vCPUs (AMD EPYC).", "rev-vdW-DF2 force constants of an adsorbate by finite differences in the DFT code (70 atoms): 2,054 s on 16 vCPUs (Intel Xeon)."]}